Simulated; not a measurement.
{"material": "amorphous Ta₈₅W₁₅ oxide", "nominal_atomic_percent": {"O": 72.03, "Ta": 23.78, "W": 4.2}, "how_its_cells_were_made": "The learned potential PET-MAD-S 1.6 cooled 6 melts of about 101 atoms (starting temperature 4100 to 4400 K) at 90 to 97 K/ps, with its pressure corrected to DFT's, to 45% of their starting temperature, and then to 300 K in a few ps. VASP, in r²SCAN+rVV10 without spin, then relaxed each glass's atoms and volume at 0 K. Springs kept the hot anions from pairing. So fast a quench leaves more disorder than a real glass has, and the composition may really crystallise or unmix.", "cell": "Number 1 of 6. One cell's values scatter about the glass's.", "atoms_in_the_cell": {"O": 72, "Ta": 24, "W": 4}, "structure": {"method": "A learned potential's quench, last relaxed in r²SCAN+rVV10 by our DFT code.", "cubic_cell_side_angstrom": 11.389, "positions_angstrom": {"O": [[5.06, 10.75, 11.01], [6.0, 1.25, 7.81], [5.51, 5.69, 10.46], [8.73, 6.4, 6.36], [3.31, 8.88, 9.01], [0.91, 10.71, 4.37], [9.81, 6.64, 3.91], [0.85, 4.45, 5.86], [2.67, 7.72, 6.26], [3.93, 7.84, 0.0], [10.23, 0.17, 0.5], [5.16, 2.0, 5.26], [10.24, 1.2, 3.39], [5.05, 7.72, 4.94], [2.89, 9.94, 1.2], [3.63, 3.25, 7.16], [1.49, 6.5, 3.92], [11.15, 4.53, 3.1], [6.58, 3.95, 0.79], [9.44, 5.58, 1.54], [9.6, 10.0, 3.76], [2.84, 8.87, 3.79], [9.54, 4.06, 5.4], [10.06, 7.4, 8.63], [0.75, 2.74, 1.68], [10.47, 1.45, 9.49], [3.53, 5.29, 5.15], [7.84, 0.56, 10.83], [7.31, 5.18, 3.31], [6.55, 6.97, 1.27], [1.4, 6.72, 8.6], [6.72, 9.71, 1.09], [7.57, 5.7, 8.57], [10.58, 4.97, 10.67], [8.36, 8.87, 6.2], [10.75, 9.74, 6.54], [5.83, 1.48, 2.28], [4.04, 6.63, 2.6], [1.44, 1.13, 7.94], [3.99, 4.64, 0.73], [7.5, 7.97, 3.88], [8.52, 11.12, 8.29], [6.33, 8.19, 9.94], [6.55, 10.18, 4.08], [10.75, 1.35, 5.77], [4.17, 6.22, 8.25], [1.31, 2.03, 10.75], [7.91, 2.41, 6.55], [9.83, 2.77, 1.05], [3.46, 0.07, 3.39], [1.01, 0.27, 1.98], [6.21, 7.7, 7.21], [6.17, 10.31, 6.56], [0.63, 8.98, 2.28], [7.94, 0.18, 2.04], [1.32, 4.86, 0.68], [8.73, 8.32, 1.69], [11.26, 7.07, 6.01], [8.52, 0.31, 5.39], [9.5, 4.32, 8.23], [11.23, 10.51, 9.54], [5.66, 1.85, 11.1], [8.43, 6.68, 10.78], [3.3, 2.25, 1.74], [4.99, 3.7, 3.28], [2.63, 2.6, 4.35], [5.81, 3.61, 8.82], [3.46, 3.2, 10.24], [6.42, 4.48, 6.38], [2.31, 11.03, 10.16], [8.85, 9.45, 10.5], [8.01, 2.56, 3.58]], "Ta": [[7.67, 8.34, 11.37], [6.01, 6.75, 8.78], [10.61, 10.93, 5.1], [6.57, 8.73, 5.48], [9.49, 11.28, 10.0], [0.0, 5.68, 4.57], [2.42, 3.3, 0.49], [4.78, 6.43, 0.84], [7.92, 9.88, 2.83], [3.39, 7.1, 4.3], [8.38, 6.62, 2.74], [10.88, 4.38, 1.18], [7.36, 0.28, 6.97], [3.53, 9.77, 10.86], [9.16, 2.2, 5.02], [9.92, 7.98, 6.83], [2.59, 3.82, 5.69], [5.26, 3.63, 10.61], [9.47, 5.81, 9.49], [5.5, 2.88, 6.94], [6.46, 0.38, 0.67], [4.19, 1.72, 3.43], [6.64, 3.53, 2.6], [8.3, 4.68, 6.79]], "W": [[1.85, 10.06, 2.8], [2.83, 7.43, 8.01], [0.89, 0.74, 9.5], [10.93, 1.3, 1.72]]}}, "density": {"method": "The volume that VASP's r²SCAN+rVV10 gave after the learned potential's quench.", "known_error": "It was 4% from the measured density (root mean square) in 45 oxide glasses and dense films.", "g_per_cm3": 7.0}, "thermal_conductivity": {"method": "Calculated by the harmonic theory of Allen and Feldman, in r²SCAN+rVV10 without spin, by our plane-wave PAW DFT code. That relaxed the cell's atoms again at its volume, to 0.003 eV/Å, and found its force constants by perturbation theory, at 500 eV and Γ. They were interpolated to 4×4×4 wavevectors, with the long-ranged forces of the Born charges. A mode's diffusivity sums its couplings to the others by the heat flux, and we gave that sum's delta function a Gaussian's standard deviation of 1.1 meV, which is four spacings of the lower half of the modes. The modes have Bose–Einstein statistics, and the structure is frozen at every temperature. Anharmonicity, the long free paths of sound waves, any electrons' heat and a film's interfaces are left out.", "known_error": "It usually reads low, and it failed its check on films. For about 55 bulk oxide glasses at room temperature, it gave a median 0.8 of the measured value, and 0.65 to 1.1 for eight in ten. About a quarter of those were measured as diffusivities, which we multiplied by our own heat capacities. For 19 oxide and nitride films the median was 0.8 too, but that range was 0.5 to 1.6, and it predicted the changes between one laboratory's films no better than assuming none. In–Zn and In–Ga–Zn oxides read 0.45 to 0.75, and no oxide of Hf or Zr could be checked. Other temperatures are nearly unchecked, and the cold values can be much lower still, as Si₃N₄'s was at 100 K.", "cautions": ["Some of these results are doubtful; see the notes after them."], "at_300_k_w_per_m_k": 0.597, "along_x_y_and_z_at_300_k_w_per_m_k": [0.568, 0.581, 0.642], "by_temperature_w_per_m_k": {"100 K": 0.332, "150 K": 0.437, "200 K": 0.508, "250 K": 0.559, "300 K": 0.597, "400 K": 0.647, "500 K": 0.676, "600 K": 0.695}, "notes_on_the_results": {"cautions": ["In this cell, some interpolated modes away from Γ are imaginary, and are left out."]}}, "dielectric_response": {"method": "Perturbation theory in r²SCAN+rVV10 by our DFT code, on a shifted 2×2×2 mesh, with the ions' part from the harmonic modes at Γ. One soft mode can dominate that part in a cell.", "known_error": "These weren't themselves checked against measurements. In 356 oxide cells both constants were a median 2% above those of a method in VASP, whose static constant erred by about 25% against measured oxides. That one was 1.6 to 1.8 times too high for five of nine films with much La or Zr, and only 0.4 to 0.6 of the four highest measured constants, those of Nb₂O₅, SrTa₂O₆, LaLuO₃ and a bismuth borate.", "electronic_dielectric_constant": 4.07, "static_dielectric_constant": 16.6, "mean_born_charges_e": {"O": -2.39, "Ta": 6.2, "W": 5.79}}, "run_times": ["r²SCAN+rVV10 relaxation, perturbation theory with a field and Allen–Feldman sums in our DFT code (100 atoms): 592 s on 16 vCPUs (AMD EPYC)."]}